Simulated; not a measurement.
{"formula": "MgPt2In", "space_group": "Pmm2", "property": "Bader charges", "method": {"name": "r²SCAN, with Bader's analysis of the density", "program": "our DFT code", "known_error": "In our tests on over 100 crystals, our DFT code's and VASP's mean charges of an element differed by 0.01 e in the median, and by about 0.3 e at most, in perchlorates, where our DFT code's match a calculation with all the electrons."}, "notes": ["A Bader charge is not an oxidation state: in a salt it's usually smaller, and in an alloy it also counts how the atoms share the space.", "Our own script averages the atoms' charges, and gives any maximum of the density on a bond between two like atoms of a non-metal or metalloid to those atoms.", "Electrons between the atoms, as in an electride, count as an atom's unless the density has a maximum there.", "The values leave out spin–orbit coupling."], "caution": "The crystal's structure or ground state is in some doubt; see the notes after the results.", "values": {"mean_charges_e": {"Mg": 1.63, "Pt": -1.25, "In": 0.86}, "mean_basin_volumes_Å3": {"Mg": 5.4, "Pt": 23.5, "In": 14.4}}, "structure": {"cell": {"a": 2.967, "b": 4.717, "c": 4.769}, "sites": [["Mg", "1a", 0, 0, 0], ["Pt", "1c", 0.5, 0, 0.4904], ["Pt", "1d", 0.5, 0.5, 0.0525], ["In", "1b", 0, 0.5, 0.5528]], "relaxed_in": "r²SCAN", "starting_structure": "a calculated one from the Alexandria database"}, "ground_state": {"method": "r²SCAN", "program": "our DFT code", "energy_above_hull_meV_per_atom": 53, "magnetic_order": "none"}, "notes_on_the_results": {"notes": ["The remaining notes are on the crystal's structure and ground state.", "Another structure of this formula, one from Alexandria in space group P4/mmm, lies 34 meV per atom below the crystal."]}, "run_times": {"this_property": ["Our DFT code, r²SCAN single point with Bader charges (4 atoms, 3,168 k-points): 53 s on 4 vCPUs (Intel Xeon)."]}}